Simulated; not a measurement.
{"formula": "K2HgSiTe4", "space_group": "I-42m", "property": "spin–orbit splittings at the band edges", "method": {"name": "r²SCAN with spin–orbit coupling", "program": "dft", "known_error": "In our tests on 11 semiconductors with no atom heavier than tellurium, r²SCAN's split-off energies were typically 5% under the measured ones (in Carrier and Wei, arXiv:cond-mat/0403409), while its gaps are usually too narrow, and its spin splittings have had only one test against measurement (Sakano et al., arXiv:1205.3005)."}, "notes": ["The bands, and so the gap, were made self-consistent with spin–orbit coupling, with no atom moved.", "Coordinates of k are in the reciprocal axes of the conventional cell.", "The remaining notes are on the crystal's structure and ground state.", "Without spin–orbit coupling, a narrow gap in r²SCAN+rVV10 of a compound of Sb, Te, Hg or Tl can be too wide as well as too narrow.", "With spin–orbit coupling a gap in r²SCAN+rVV10 is usually too narrow, so it needn't be nearer the real one than the gap without."], "structure": {"cell": {"a": 8.491, "c": 7.214}, "sites": [["K", "4c", 0, 0.5, 0], ["Hg", "2a", 0, 0, 0], ["Si", "2b", 0, 0, 0.5], ["Te", "8i", 0.1677, 0.1677, 0.2838]], "relaxed_in": "r²SCAN+rVV10", "starting_structure": "a calculated one, made by putting other elements into a structure from the Materials Project or the Crystallography Open Database and relaxing it with the learned potential PET-OMat"}, "values": {"r²SCAN_gap_without_the_coupling_eV": 0.99, "r²SCAN_gap_with_the_coupling_eV": 0.84, "valence_top_at": "Γ", "conduction_bottom_at": "zone-boundary point k = (1, 0, 0)", "valence_spin_splitting_meV": 0, "valence_spin_splitting_coefficient_α_eV_Å": "under 0.05", "conduction_spin_splitting_meV": 0, "conduction_spin_splitting_coefficient_α_eV_Å": 0.19}, "ground_state": {"method": "r²SCAN+rVV10", "program": "dft", "energy_above_hull_meV_per_atom": 0, "magnetic_order": "none"}, "notes_on_the_results": {"notes": ["Without the coupling, neither edge is a threefold level that lies clear of the other bands, so no split-off energy is given.", "Spins at the valence edge: the band's two branches lie within 1 meV of each other. Near Γ they have no splitting that is linear in k, or one with a coefficient under 0.05 eV Å. The fit gives about 0.020, which is too small to be resolved here.", "Spins at the conduction edge: the band's two branches lie within 1 meV of each other. Near the zone-boundary point k = (1, 0, 0) they part by 2αk, with a linear coefficient α of 0.19 eV Å across [0 0 1] and next to nothing along it. The spins turn the opposite way to k as k goes round the point, in Dresselhaus's pattern. Their component along any one axis makes up at most 50% of their squared length, with each direction of k weighted by its splitting squared. Rashba's pattern makes up 0% of the spins' squared length, with the same weights."]}, "run_times": {"this_property": ["r²SCAN single point, 2 runs (8 atoms): 6 s (32 k-points) and 9 s (144 k-points) on 4 vCPUs.", "r²SCAN single point with band energies, 3 runs (8 atoms, 32 k-points): from 10 s (bands at 37 k-points) to 15 s (bands at 28 k-points) on 4 vCPUs, summing to 36 s.", "r²SCAN+SOC single point with band energies (8 atoms, 32 k-points, with a search for the band edges over many further k-points): 17 s on 16 vCPUs (AMD EPYC).", "Together these used 7.9 vCPU-minutes."]}}